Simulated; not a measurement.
{"formula": "InAlTe3", "space_group": "Cc", "property": "point defect", "of": {"defect": "F on Te's site", "site": ["Te", "4a", 0.3873, 0.4259, 0.6466]}, "method": {"name": "r²SCAN+rVV10 supercell at one k-point, searched from several starting structures in PBEsol, corrected for its size, and set against HSE06's band edges", "program": "VASP 6.6.1, with our DFT code for the band edges and the permittivity, and pydefect 0.10.1 for the correction", "known_error": "Twenty donors' levels were 0.15 eV from measured ones on average, but the seven deeper than 0.1 eV were 0.4 off and the worst 1.4, and localised holes were up to 0.8 eV too deep; formation energies were 0.5 eV off for Schottky and Frenkel pairs, nearly all in halides, and a like calculation of neutral oxygen vacancies was 0.8 eV off."}, "notes": ["Charges from +1 to −1 were calculated, in a supercell of 50 atoms whose images lie 11.8 Å apart. There, at one mean-value k-point, away from Γ, VASP relaxed 13 defect structures with PBEsol, and then, with r²SCAN+rVV10, the best at each charge that the defect held. A relaxation stops, often at its first step in the second functional, once it is predicted to gain under 4 meV more in the first or 8 meV in the second, and that gain is counted. One that runs out of steps may have up to 50 meV left. The size correction (after Kumagai and Oba) uses a static permittivity of 10.4 to 13.3 by axis. Of three sites it is on the one that is lowest at a charge of +1, by 0.62 and 0.71 eV in PBEsol. Its other charges were started only there, and on another site its levels may differ.", "F₂ is taken as no richer than at 1000 K and 1 bar, and all else is at 0 K.", "The remaining notes are on the crystal's structure and ground state.", "The gap in r²SCAN+rVV10 is typically 20 to 30% too narrow, by our tests.", "With spin–orbit coupling a gap in r²SCAN+rVV10 is usually too narrow, so it needn't be nearer the real one than the gap without."], "caution": "Some of these results are doubtful; see the notes after them.", "structure": {"cell": {"a": 7.405, "b": 13.027, "c": 7.349, "beta": 106.73}, "sites": [["In", "4a", 0, 0.2481, 0], ["Al", "4a", 0.0296, 0.4167, 0.5079], ["Te", "4a", 0.3629, 0.0712, 0.6335], ["Te", "4a", 0.3873, 0.4259, 0.6466], ["Te", "4a", 0.4001, 0.2603, 0.0996]], "relaxed_in": "r²SCAN+rVV10", "starting_structure": "a calculated one, made by putting other elements into a structure from the Materials Project or the Crystallography Open Database and relaxing it with the learned potential PET-OMat"}, "values": {"host_band_gap_eV": 1.6, "stable_charges": [1, 0, -1], "transition_levels": [{"charges": "+1/0", "above_valence_band_eV": 0.6, "below_conduction_band_eV": 1.0}, {"charges": "0/-1", "above_valence_band_eV": 0.62, "below_conduction_band_eV": 0.99, "kind": "hole localised at the defect"}], "formation_energy_with_fermi_level_at_valence_band_top_eV": {"+1": 0.98, "0": 1.59, "-1": 2.2}, "formation_energy_with_fermi_level_in_mid_gap_eV": 1.4, "growth_for_these_energies": {"favours_the_defect": "most", "chemical_potentials_from_elements_at_0_K_eV": {"F": -4.95, "Te": -0.36}, "in_equilibrium_with": ["solid Al₂Te₃ from the Materials Project", "solid AlF₃ from the Materials Project", "solid InTe (structure by analogy)"]}, "unpaired_electrons": {"+1": 0, "0": 1, "-1": 0}}, "ground_state": {"method": "r²SCAN+rVV10", "program": "our DFT code", "energy_above_hull_meV_per_atom": 0, "magnetic_order": "none"}, "notes_on_the_results": {"notes": ["Aligned by the mean electrostatic potential, HSE06's valence-band top lies 0.24 eV below r²SCAN+rVV10's, and its conduction-band bottom 0.17 eV above r²SCAN+rVV10's, whose gap is 1.20 eV with the supercell's settings. These values leave out spin–orbit coupling, which narrows the ground state's gap by 0.14 eV. Unless it is said below, a deep level stays put while those edges move, so its depth changes by that edge's shift.", "At the level (0/−1) the hole is localised on a single In (one with 3 Te neighbours). Its energy is taken from the orbital that it empties, in the distorted cell with that orbital filled, since r²SCAN would spread it out, and moves with the valence-band top from r²SCAN to HSE06. In our tests holes that spread this far over their neighbours came out 0.2 to 0.3 eV too deep in a cell of the usual size.", "At a charge of +1, it has 1 Al at 1.74 Å and 1 In at 2.41 Å, where Te had 1 Al at 2.55 Å and 1 In at 2.74 Å, and lies 1.3 Å off the site. At a charge of −1, it has 1 Al at 1.69 Å and 1 In at 2.74 Å, where Te had 1 Al at 2.55 Å and 1 In at 2.74 Å, and lies 1.3 Å off the site, and one In atom has moved 0.9 Å towards the defect's site. At a charge of 0 the defect has the localised hole. 43% of its orbital is on one In, with 35% in all on three Te nearby. The In's 3 bonds to Te, of 3.16 to 3.19 Å, shorten by between 0.20 and 0.24 Å. The In moves 0.58 Å relative to those neighbours.", "The following capture's numbers are only for information, and aren't settled, since the carrier is loosely trapped, and in GaN such a one's emission came out 0.8 eV too low. At a charge of 0 the defect can capture an electron from the conduction-band bottom, which frees 0.99 eV. The atoms then move, by 8.2 amu^½ Å in mass-weighted distance, and give 0.52 eV to phonons, so the emission peaks at 0.47 eV. Of that relaxation, 0.06 eV is the correction for the cell's size, mostly for the ions' polarisation beyond it. The motion and its forces are only those within the cell. By the forces that set off that motion, the phonons' mean energy is 17 meV, and so the Huang–Rhys factor is 31. That makes the band 0.22 eV wide at half its height in the cold, and 0.39 eV at 300 K. The two states' parabolas cross 0.11 eV up, which is the classical barrier to capture without light. Any error in HSE06's gap passes into these energies.", "The charge 0 is stable by only 0.01 eV, which is within this method's error, so it may not be stable at all. Only the nearest neighbours are listed, so longer bonds may be left out."]}, "run_times": {"this_property": ["Our DFT code, r²SCAN single point, 2 runs (10 atoms): 8 s (3×3×3 k-mesh) and 29 s (5×5×5 k-mesh) on 4 vCPUs (Intel Xeon 6975P-C).", "Our DFT code, r²SCAN single point with band energies, 2 runs (10 atoms, 3×3×3 k-mesh): 10 s (bands at 26 k-points) and 93 s (bands at 79 k-points) on 4 vCPUs (AMD EPYC).", "Our DFT code, r²SCAN single point with band energies (10 atoms, 3×3×3 k-mesh, bands at 17 k-points): 6 s on 16 vCPUs (Intel Xeon).", "Our DFT code, HSE06 single point with band energies (10 atoms, 45 k-points, bands at 4 k-points): 2.6 min on 16 vCPUs (AMD EPYC).", "Our DFT code, r²SCAN single point with band energies (10 atoms, 4×4×4 k-mesh, bands at 4 k-points): 19 s on 4 vCPUs (AMD EPYC).", "Our DFT code, r²SCAN DFPT Γ-point phonons, permittivity and Born charges with their ground state (10 atoms, 45 k-points, 5×5×5 k-mesh for the density and further k-points of its own for the field's response): 2.6 min on 16 vCPUs (AMD EPYC).", "pydefect, finite-size charge corrections, 15 runs: 2 to 4 s each on 4 vCPUs (AMD EPYC), summing to 39 s.", "Its runs, timed or not, include those on the perfect crystal, and any on an element, but not those behind its hull of competing phases."]}}